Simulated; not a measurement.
{"formula": "Lu2Ru0.5Sn1.5O7", "space_group": "Fd-3m", "property": "random alloy", "of": {"alloy": "Lu2(Ru1-xSnx)2O7", "x": 0.75}, "method": {"name": "r²SCAN on a special quasirandom cell of 88 atoms, at 0 K and without the entropy of mixing; the gap is HSE06's without spin–orbit coupling, from that cell's highest filled level to its lowest empty one", "program": "The DFT code, and icet 4.0 for the arrangement", "known_error": "In our one test on a magnet of a 4d or 5d metal HSE06's gap was about 2 eV wider than the measured one, and in 44 magnetic insulators of 3d metals it missed by 0.7 eV on average."}, "notes": ["The gap is that of one small arrangement, whose outermost levels may lie on a few atoms, so it can differ in a larger cell.", "In our tests two codes' mixing energies differed by up to 1.3 meV per atom, which here would be 0.04 eV in the interaction parameter.", "Without a U, r²SCAN's gap in a compound with moments on an open d shell can be several times too narrow, or missing.", "HSE06 can hold up the moments of an open d shell, and open a false gap in a compound that is really a metal, or make a real gap far too wide.", "r²SCAN can choose the wrong magnetic order for an end member, or give one to a crystal that really has none.", "Spin–orbit coupling is left out, though it is strong on Ru, and can change or remove the moments, and with them the order and any gap.", "The cell holds only 4 Ru atoms, so it is a rough stand-in for a random alloy.", "The distances are means over each shared site's 6 nearest atoms."], "structure": {"origin_choice": 2, "cell": {"a": 10.237}, "sites": [["Lu", "16c", 0, 0, 0], [{"Ru": 0.25, "Sn": 0.75}, "16d", 0.5, 0.5, 0.5], ["O", "8a", 0.125, 0.125, 0.125], ["O", "48f", 0.4098, 0.125, 0.125]], "relaxed_in": "r²SCAN", "starting_structure": "one between the relaxed Lu2Ru2O7 and Lu2Sn2O7, both begun in the structure of Lu2Ru2O7, which is a calculated one from the Materials Project"}, "values": {"band_gap_eV": 2.39, "mixing_energy_meV_per_atom": 5.6, "interaction_parameter_eV_per_shared_site": 0.165, "formation_energy_eV_per_atom": -2.694, "net_spin_moment_μB_per_atom": 0.0, "mean_sizes_of_spin_moments_in_atomic_spheres_μB": {"Ru": 1.23}, "density_g_per_cm3": 8.55, "volume_Å3_per_atom": 12.19, "volume_above_vegards_law_percent": 0.0, "mean_nearest_neighbour_distances_Å": {"Ru–O": 2.0, "Sn–O": 2.04}}, "ground_state": {"method": "r²SCAN", "program": "dft", "energy_above_hull_meV_per_atom": 6}, "notes_on_the_results": {"notes": ["The cell's spins were started in the antiferromagnetic order that was found for Lu2Ru2O7. No other start was tried, so a lower state may exist, and a real alloy's spins may be disordered. The mixing energy is taken from each end member's own lowest state, which for Lu2Sn2O7 has no moments.", "The search for the arrangement kept half of the Sn atoms on the sites of each direction of spin, as a random alloy has them on average.", "The structure is the supercell's average, in Lu2Ru2O7's symmetry, and the atoms lie up to 0.07 Å from its sites. A learned potential took the relaxation's first steps, and DFT finished it.", "The formation energy is relative to hcp Lu (ferromagnetic in r²SCAN, unlike the real metal; the moments lower that metal by about 25 meV per Lu atom), hcp Ru, grey Sn and O₂ molecules."]}, "run_times": {"this_property": ["r²SCAN single point, 4 runs (22 atoms): from 10 s (5×5×5 k-mesh, light settings) to 20 s (128 k-points, spin-polarised, light settings) on 4 vCPUs (AMD EPYC), summing to 62 s.", "r²SCAN single point, 11 runs (spin-polarised): from 8 s (22 atoms, 5×5×5 k-mesh, light settings) to 5.2 min (88 atoms, 45 k-points) on 16 vCPUs, summing to 9.7 min.", "r²SCAN relaxation, 4 runs (spin-polarised): from 13 s (22 atoms, 6×6×6 k-mesh, 5 steps) to 18 min (88 atoms, 3×3×3 k-mesh, 5 steps) on 16 vCPUs, summing to 21 min.", "r²SCAN single point with band energies, 5 runs (spin-polarised): from 51 s (44 atoms, 72 k-points, bands at 8 k-points) to 38 min (88 atoms, 45 k-points, bands at 75 k-points) on 16 vCPUs, summing to 97 min.", "The learned potential PET-MAD, first guess at the structure, which DFT may not use (22 atoms): 9 s on 4 vCPUs (AMD EPYC).", "r²SCAN single point, 2 runs (22 atoms): 19 s (5×5×5 k-mesh) and 34 s (4×4×4 k-mesh, spin-polarised) on 4 vCPUs (Intel Xeon).", "r²SCAN relaxation (22 atoms, 4×4×4 k-mesh, 4 steps): 36 s on 4 vCPUs (Intel Xeon).", "r²SCAN single point with band energies, 2 runs (22 atoms, 4×4×4 k-mesh): 17 s (bands at 2 k-points) and 22 s (bands at 20 k-points) on 4 vCPUs (Intel Xeon).", "The learned potential PET-OMat, relaxations of the shaken end members, with the choice of their supercell (88 atoms): 24 s on 4 vCPUs (Intel Xeon).", "icet and the learned potential PET-OMat, search for a special quasirandom structure, and its relaxation to start DFT from, 2 runs (88 atoms): 33 to 54 s each on 4 vCPUs.", "HSE06 single point with band energies (88 atoms, 8 k-points, bands at 3 k-points, spin-polarised): 7.7 min on 32 vCPUs (Intel Xeon).", "Together these used 38 vCPU-hours.", "Its runs, timed or not, include those on its pure end members."]}}